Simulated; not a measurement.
{"formula": "GeS", "space_group": "Pnma", "property": "surface energy and band edges", "of": {"face": "(1 0 0)", "termination": "Ge, with S at 0.30 Å beneath it as cut"}, "method": {"name": "r²SCAN+rVV10 on a slab, with HSE06 for the band edges that are marked so", "program": "dft", "known_error": "In our tests on ten faces, ionisation energies were on average 0.4 eV off in HSE06 and 0.8 in r²SCAN, and up to 1.1 and 1.7 too low (MgO), and seven faces' affinities 0.3 and 0.4 eV off on average, and up to 0.9 and 1.2; the surface energy is untested."}, "notes": ["Layers, chains or molecules can stay where the learned potential left them, with forces under the limit, so the outer atoms' moves are unsure.", "The cut breaks no bond between nearest neighbours.", "The slab is bare and stoichiometric. A learned potential (PET-OMat) chose its cut and starting positions, from which r²SCAN+rVV10 relaxed it, with its middle held. A reconstruction may have been missed.", "The remaining notes are on the crystal's structure and ground state.", "The gap in r²SCAN+rVV10 is typically 20 to 30% too narrow, by our tests."], "values": {"surface_energy_J_per_m2": 0.25, "cleavage_energy_meV_per_A2": 31.6, "ionisation_energy_eV": 4.96, "electron_affinity_eV": 3.68, "ionisation_energy_hse06_eV": 5.11, "electron_affinity_hse06_eV": 3.42, "gap_at_face_eV": 1.29, "tensile_surface_stress_averaged_over_directions_N_per_m": 0.0, "outer_atoms_move_out_from_slab_middle_A": {"Ge": -0.04}}, "measured": ["The measured ionisation energy is 5.74 eV, with a little GeS₂ on the surface, by x-ray photoemission, on a bulk crystal (Smiles et al., 2021).", "A measured value depends on the face, and on how clean and flat the surface was.", "Measured on GeS (Pnma): electron affinity 4.11 eV (photoemission ionisation energy minus band gap).", "Measured on GeS (orthorhombic layered, Pnma): ionisation energy 5.74 eV (XPS).", "Measured on GeS (orthorhombic (GeS-type, Pnma)): ionisation energy 5.7 eV (photoemission)."], "structure": {"cell": {"a": 10.574, "b": 3.604, "c": 4.424}, "sites": [["Ge", "4c", 0.1244, 0.25, 0.1302], ["S", "4c", 0.3476, 0.25, 0.9902]], "relaxed_in": "r²SCAN+rVV10", "starting_structure": "a measured one from the Crystallography Open Database", "slab": {"atoms": 16, "thickness_A": 21.1, "surface_cell": {"a": 3.6, "b": 4.42, "gamma": 90.0}}}, "ground_state": {"method": "r²SCAN+rVV10", "program": "dft", "energy_above_hull_meV_per_atom": 20, "magnetic_order": "none"}, "run_times": {"this_property": ["The learned potential PET-OMat, first guess at the structure, which DFT may not use (8 atoms): 9 s on 4 vCPUs (Intel Xeon).", "The learned potential PET-OMat, screening and relaxations of candidate slabs, 3 runs (at most 128 atoms): from 60 s (1 face) to 2.6 min (12 faces) on 16 vCPUs (AMD EPYC), summing to 4.8 min.", "r²SCAN+rVV10 relaxation in a fixed cell (8 atoms, 20 k-points, cell with vacuum, 7 steps): 57 s on 4 vCPUs (AMD EPYC).", "r²SCAN+rVV10 relaxation in a fixed cell, 5 runs (cell with vacuum): from 15 s (16 atoms, 20 k-points, 2 steps) to 1.9 min (24 atoms, 10 k-points, 6 steps) on 16 vCPUs, summing to 6.4 min.", "r²SCAN+rVV10 single point, 9 runs: from 7 s (8 atoms, 90 k-points) to 53 s (24 atoms, 12 k-points, cell with vacuum) on 4 vCPUs (AMD EPYC), summing to 3.5 min.", "r²SCAN+rVV10 single point, 3 runs (12 k-points, cell with vacuum): from 26 s (24 atoms) to 36 s (40 atoms) on 16 vCPUs (AMD EPYC), summing to 94 s.", "r²SCAN+rVV10 single point with band energies, 3 runs (cell with vacuum): from 14 s (16 atoms, 30 k-points, bands at 39 k-points) to 84 s (40 atoms, 12 k-points, bands at 21 k-points) on 16 vCPUs, summing to 2.7 min.", "r²SCAN+rVV10 single point with band energies, 2 runs (8 atoms, bands at 1 k-point): 8 s (36 k-points) and 9 s (96 k-points) on 4 vCPUs (AMD EPYC).", "HSE06 single point with band energies (8 atoms, 96 k-points, bands at 3 k-points): 66 s on 16 vCPUs (Intel Xeon).", "HSE06 single point, 3 runs (cell with vacuum): from 16 s (8 atoms, 12 k-points) to 5.5 min (24 atoms, 8 k-points) on 16 vCPUs (AMD EPYC), summing to 11 min.", "Together these used 7.5 vCPU-hours.", "These runs were for 3 cuts of its faces together."]}}